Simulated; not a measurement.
{"film": "amorphous InGaZnO₄", "defect": "one H in an oxygen vacancy", "method": "Plane-wave PAW DFT in VASP 6.6.1, with the potentials In_d, Ga_d_GW, Zn, O and H, at 450 eV, in a periodic amorphous cell of about 72 metal atoms, made self-consistent at the one k-point (¼, ¼, ¼). Each run begins with a rough one in PBEsol, which in a charged cell gives a BRMIX warning, as it starts from neutral atoms. Every run is a single point at a structure that r²SCAN relaxed in our DFT code, in a cell that a learned potential had quenched. A defect's structure is a minimum from a search about one site. It needn't be the lowest there, nor its charge the stable one. The cell has one defect for about 100 O, and a uniform background cancels any charge. Its O are matched to the perfect film's by the least movement, which also names any vacant site, and a distance from the defect is from the nearest of that site and its H. r²SCAN and LAK are meta-GGAs, and HSE06 is a screened hybrid. A shift is a core electron's binding energy, as XPS sees it, less its element's mean in the perfect cell. An initial-state shift has no hole, and is that of the depth of r²SCAN's 1s level, for the metals too. A shift with the hole comes from the cost in total energy of taking an electron from one atom's O 1s, In 3d, Ga 2p or Zn 2p shell and out of the cell, while the valence electrons relax, without spin, and the atoms and the other core electrons are held. That cost less the 1s level's depth is set against its mean over eight O, or two atoms of that metal, drawn at random from the perfect cell, and the difference is added to the initial-state shift. A defect's cell is aligned with the perfect one on the levels of the half of the atoms that lie furthest from the defect. The atoms described are any hydroxyl's O, the nearest metal to any H on metal and, where electrons are trapped, the nearby metal or pair of metals whose spheres gain most s electrons in r²SCAN. Beside an H, those must also match the metals that hold the electrons in our DFT code. If that leaves no O or no metal, the most changed one is added, which is that within 4 Å whose 1s level the defect moves most, up or down. In, Ga and Zn count as bonded to O within 2.65, 2.35 and 2.5 Å, and to H within 2.45, 2.2 and 2.25, and H to O within 1.3.", "film's_making": "The film is modelled by 8 cubic, periodic and stoichiometric cells of 168 atoms, with no surface and no hydrogen of their own. A learned potential cooled each from a melt, at 10 K/ps from 1,900 to 700 K, at no pressure. r²SCAN relaxed the cells to zero pressure, though a cube keeps a shear stress of about 1 GPa, and aged them: it put a vacancy (neutral, and +2) or a proton at each O, or a hydride beside each metal atom, relaxed, undid that and relaxed again, and kept any form that was over 0.04 eV lower with no O–O or metal–metal bond. A wider search can still find lower ones. A sputtered or ALD film isn't made so, and its structure may differ.", "known_errors": "An initial-state shift can have the wrong sign beside a defect: in our first 450 or so defects, r²SCAN's hole added 0.4 to 1.0 eV at a hydroxyl, and took 0.3 to 1.0 eV from a metal with trapped electrons, 0.2 ± 0.1 from a hydride's metal and 0.1 ± 0.2 from an O beside a vacancy. Beside a charged defect that was alone, with no free carriers, the shifts would be roughly 0.2 eV higher for each positive charge and lower for each negative one, which can be 100% of them, and that isn't added. The few drawn atoms leave the zero of the shifts with a hole unsure by about 0.04 eV, or 8% of a shift of 0.5 eV. In five defects' cells, a cutoff of 600 eV or four k-points moved r²SCAN's shifts by at most 0.01 eV, or 2% of their mean size. Between gases, such shifts were within about 5% of those of PySCF with all electrons, though each metal had only two or three gases. No larger cell was tried, and no second code has repeated a film.", "lab_check": "Against hydroxyls' measured O 1s shifts in eight crystalline hydroxides and oxyhydroxides, r²SCAN's were 14% (0.16 eV) off on average, mostly too small, which passes our bar of 25%. LAK's and HSE06's were 12% off. In amorphous InGaZnO₄, ZnGa₂O₄ and ZnAl₂O₄, seven separations of O 1s from a metal's line, less the same in that metal's own oxide, were 92% (0.23 eV) off in r²SCAN, which misses that bar, though the sources themselves scatter by 0.1 to 0.3 eV. The shifts of metal–metal bonds in GaSe and InSe had the right sign and were 33% too small, but are too few for a test. No shift at a vacancy or a hydride was checked.", "series": "XPS shifts: single H atoms in oxygen vacancies in amorphous InGaZnO₄", "cell": {"name": "cell 2, site 164", "atoms_with_no_defect": "In24 Ga24 Zn24 O96", "side_Å": 12.93, "film's_density_g/cm³": 5.84}, "charge": "−1", "hydrogen_is": "H on metal", "metals_about_the_vacant_site_in_the_perfect_film": "InGaZn", "atoms_within_4_Å_of_the_defect_or_described_below,_by_their_numbers_in_this_cell,_xyz_in_Å": "the vacant site: -0.20 3.29 -2.33; H 167: 0.00 0.00 0.00; Ga 29: -1.05 2.14 -2.17; Zn 66: 1.31 0.10 -0.95; In 6: -0.65 4.58 -3.39; In 11: -1.52 -0.41 1.07; Zn 67: 1.13 3.02 -0.65; O 87: -0.70 2.32 -0.38; O 94: -0.28 -2.05 1.55; O 149: -2.36 -0.97 -0.85; O 99: 2.67 0.42 0.64; O 107: -0.42 0.57 -2.98; O 109: 2.18 1.84 -1.69; O 159: 1.41 -1.62 -1.90; O 127: -1.11 1.20 2.42; O 154: -2.89 1.99 -2.37; O 80: 0.83 4.52 0.41; O 132: 2.23 4.25 -4.15; Zn 53: -0.18 -1.42 -2.98; Zn 58: 2.79 2.46 -3.52; O 144: -2.72 5.01 -3.85; O 81: -1.63 6.35 -1.77; O 108: -0.16 4.75 -5.50; In 4: -0.07 1.00 -5.03; O 101: 1.69 1.98 -5.12; Zn 57: 3.18 -1.37 1.07; O 138: 2.48 5.63 -1.58; Zn 49: 2.51 1.17 2.39; O 119: -2.96 4.21 -0.10; In 8: -2.08 2.76 1.29; O 75: -1.92 2.01 -5.34; O 150: 0.60 -6.28 -3.65; In 0: -1.47 5.65 0.31; Ga 47: 2.33 5.90 -3.38; Zn 69: -3.93 3.52 -1.68; O 74: -3.51 1.35 0.83; Ga 28: -2.49 -2.73 -1.30; In 17: 0.84 -2.05 3.28; Ga 25: 1.45 3.69 -5.91; O 76: -3.06 -1.59 2.00; O 161: 1.45 0.00 3.72", "about_this_form": ["A wider search in r²SCAN has since found a lower form at this site and charge.", "Its H is bonded as at charge +1, and metals nearby trap the two further electrons. Except in Ga-rich films with no In, such forms nearly always lie over their site's form at +1 in HSE06, even with the Fermi level at the conduction edge."], "atoms": [{"line": "O 1s of atom 138", "is": "the most changed O within 4 Å", "neighbours_(and_how_many_O_each_metal_has)": "Ga at 1.83 Å (4 O), Zn at 1.93 Å (4 O), Zn at 1.98 Å (5 O)", "from_the_defect_Å": 3.64, "in_the_perfect_film": "Ga at 1.87 Å (4 O), Zn at 2.00 Å (4 O), Zn at 2.05 Å (4 O), Zn at 2.15 Å (4 O)", "moved_from_there_Å": 0.34, "initial-state_shift_in_r²SCAN_eV": -0.38, "of_which_the_change_from_the_perfect_film_eV": -0.63, "shift_with_the_hole_eV": {"r²SCAN": -0.21, "LAK": -0.23, "HSE06": -0.26}}, {"line": "Zn 2p of atom 66", "is": "the nearest metal to an H on metal", "neighbours": "O at 1.96, 2.08 and 2.12 Å; H at 1.62 Å; nearest metal Zn at 2.88 Å", "from_the_defect_Å": 1.62, "in_the_perfect_film": "O at 1.96, 1.97, 2.04 and 2.11 Å; nearest metal Zn at 2.84 Å", "moved_from_there_Å": 0.12, "initial-state_shift_in_r²SCAN_eV": 0.46, "of_which_the_change_from_the_perfect_film_eV": 0.56, "shift_with_the_hole_eV": {"r²SCAN": 0.04, "LAK": 0.03, "HSE06": 0.01}}, {"line": "In 3d of atom 6", "is": "a metal with a share of the trapped electrons", "neighbours": "O at 2.16, 2.18, 2.43 and 2.59 Å; nearest metal Ga at 2.75 Å", "from_the_defect_Å": 1.73, "in_the_perfect_film": "O at 2.02, 2.08, 2.13, 2.26 and 2.29 Å; nearest metal Zn at 3.02 Å", "moved_from_there_Å": 0.32, "s_electrons_gained_in_r²SCAN": 0.17, "initial-state_shift_in_r²SCAN_eV": 0.41, "of_which_the_change_from_the_perfect_film_eV": 0.26, "shift_with_the_hole_eV": {"r²SCAN": -0.12, "LAK": -0.07, "HSE06": -0.14}}, {"line": "Ga 2p of atom 29", "is": "a metal with a share of the trapped electrons", "neighbours": "O at 1.83, 1.86 and 1.87 Å; nearest metal In at 2.75 Å", "from_the_defect_Å": 1.43, "in_the_perfect_film": "O at 1.84, 1.84, 1.84 and 1.85 Å; nearest metal Zn at 2.94 Å", "moved_from_there_Å": 0.53, "s_electrons_gained_in_r²SCAN": 0.06, "initial-state_shift_in_r²SCAN_eV": 0.04, "of_which_the_change_from_the_perfect_film_eV": 0.49, "shift_with_the_hole_eV": {"r²SCAN": -0.51, "LAK": -0.55, "HSE06": -0.53}}], "other_atoms_within_4_Å": {"columns": "the atom (and its neighbours), its distance from the defect in Å, its initial-state shift in r²SCAN, and the change in that from the perfect film, in eV", "rows": ["In 11 (4 O and 1 H, was 6 O) 1.91 -0.03 0.32", "Zn 67 (3 O, was 4 O) 2.16 0.74 0.78", "O 87 (InGaZn) 2.23 -0.65 -0.20", "O 94 (In3) 2.58 -0.39 -0.19", "O 149 (In2Ga) 2.69 -0.02 0.13", "O 99 (Zn4) 2.78 0.19 0.00", "O 107 (InGaZn) 2.80 -0.12 0.30", "O 109 (Zn4) 2.86 0.24 0.45", "O 159 (GaZn2) 2.86 -0.20 0.01", "O 127 (In3) 2.93 -0.36 0.03", "O 154 (In2GaZn) 2.99 0.27 0.08", "O 80 (InGaZn2) 3.17 0.08 -0.01", "O 132 (Ga2Zn) 3.18 -0.78 0.02", "Zn 53 (4 O) 3.31 0.35 0.27", "Zn 58 (4 O) 3.32 -0.38 0.15", "O 144 (In2Ga) 3.41 -0.23 -0.10", "O 81 (In2GaZn) 3.43 0.21 -0.27", "O 108 (InGaZn2) 3.50 -0.16 -0.08", "In 4 (5 O) 3.54 0.00 0.17", "O 101 (InGaZn) 3.62 -0.61 0.05", "Zn 57 (4 O) 3.63 -0.24 0.09", "Zn 49 (4 O) 3.66 0.40 0.13", "O 119 (In2Zn) 3.67 -0.45 0.08", "In 8 (5 O) 3.69 -0.21 -0.11", "O 75 (In2GaZn) 3.69 -0.20 0.08", "O 150 (InGaZn2) 3.70 0.40 -0.19", "In 0 (6 O) 3.77 0.12 0.21", "Ga 47 (4 O) 3.79 -0.32 -0.29", "Zn 69 (4 O) 3.79 0.03 0.19", "O 74 (In2Zn, was In3Zn) 3.85 -0.35 -0.14", "Ga 28 (4 O) 3.92 0.16 0.07", "In 17 (6 O) 3.96 -0.11 -0.01", "Ga 25 (5 O) 3.96 -0.60 0.08", "O 76 (InGaZn) 3.98 -0.26 0.06", "O 161 (In3Zn) 4.00 0.15 0.07"]}, "initial-state_shifts_in_r²SCAN_of_the_cell's_95_O": {"mean_change_from_the_perfect_film_of_the_22_within_4_Å_eV": -0.02, "greatest_eV": {"here": 0.79, "at_the_same_sites_in_the_perfect_film": 0.64}, "number_over_+0.8_eV": {"here": 0, "at_the_same_sites_in_the_perfect_film": 0}}, "rough_addition_to_the_shifts_beside_the_defect_if_it_were_alone,_with_no_background_or_free_carriers,_as_a_point_charge_in_the_film's_calculated_static_permittivity_eV": -0.2, "mean_seconds_for_one_hole_on_16_vCPUs,_with_the_last_two_starting_from_r²SCAN's_orbitals": {"the start in PBEsol": 240, "r²SCAN": 424, "LAK": 534, "HSE06": 2551}, "run_times": ["r²SCAN ground state, with core levels and field gradients, in VASP, 2 runs (168 atoms): 720 to 1,333 s each on 16 vCPUs (AMD EPYC).", "single points with a core hole in r²SCAN, then LAK, then HSE06, in VASP, 4 runs (168 atoms): 3,447 to 4,022 s each on 16 vCPUs (AMD EPYC, Intel Xeon).", "LAK ground state, with core levels and field gradients, in VASP (168 atoms): 720 s on 16 vCPUs (Intel Xeon).", "HSE06 ground state, with core levels and field gradients, in VASP (168 atoms): 3,251 s on 16 vCPUs (Intel Xeon)."]}